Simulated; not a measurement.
{"formula": "K2RhO3", "space_group": "P6_3/mcm", "property": "refractive index and optical absorption", "method": {"name": "r²SCAN by independent particles, moved to HSE06's gap, without excitons, local fields, phonons or spin–orbit coupling", "program": "dft", "known_error": "We have no test on magnets, and in our tests on 54 other crystals with direct gaps over 1.2 eV, it missed the refractive index measured below the gap by 3% on average."}, "notes": ["The onsets share the error of HSE06's gap. In our one test on a magnet of a 4d or 5d metal HSE06's gap was about 2 eV wider than the measured one, and in 44 magnetic insulators of 3d metals it missed by 0.7 eV on average.", "The remaining notes are on the crystal's structure and ground state.", "r²SCAN can choose the wrong magnetic order, or give one to a crystal that really has none."], "caution": "Some of these results are doubtful; see the notes after them.", "values": {"refractive_index_at_long_wavelengths": 2.71, "electronic_permittivity": 8.13, "refractive_index_at_589_nm": 1.59, "refractive_index_at_589_nm_by_polarisation": {"across c": 2.09, "along c": 0.59}, "birefringence_at_long_wavelengths": 1.906, "birefringence_at_589_nm": 1.496, "abbe_number": null, "onset_of_direct_absorption_at_1_per_μm_eV": 1.66, "onset_above_band_gap_eV": 0.01, "onset_of_direct_absorption_at_10_per_μm_eV": 1.67, "direct_absorption_at_589_nm_per_μm": null, "efficiency_of_an_ideal_solar_cell_0.5_μm_thick_by_direct_absorption_percent": 29.4}, "structure": {"cell": {"a": 5.956, "c": 5.643}, "sites": [["K", "4d", "1/3", "2/3", 0], ["Rh", "2b", 0, 0, 0], ["O", "6g", 0.2454, 0, 0.25]], "relaxed_in": "r²SCAN", "starting_structure": "a guess, made by putting other elements into another crystal's structure, and relaxing or resizing it with learned potentials"}, "ground_state": {"method": "r²SCAN", "program": "dft", "energy_above_hull_meV_per_atom": 2, "magnetic_order": "antiferromagnetic"}, "notes_on_the_results": {"notes": ["Every transition is moved up by 1.29 eV, which makes the least direct gap 1.66 eV, as in HSE06. That is also its band gap, to within 0.02 eV. The spectrum's run in the DFT code moved the transitions up by 0.79 eV, and our own script moved them from there to HSE06's direct gap, keeping their dipoles and finding the change in ε₁ by the Kramers–Kronig relation.", "The transition across r²SCAN's least direct gap is weak: its Kane energy 2|p|²/m is 0.04 eV, as a mean over polarisations (0.00 across c and 0.12 along c). That is summed over the 2 transitions within about 0.03 eV of the lowest. No transition at that point up to 3.0 eV higher has a mean Kane energy of 1 eV. But absorption is strong just above that gap, so the transition across the least direct gap doesn't describe the edge.", "Some polarisation reaches 1 per μm at 1.66 eV, and at 1.75 eV all of them do, a spread of 0.10 eV. By axis, it is first reached at 1.75 eV across c and 1.66 eV along c.", "Up to 9 eV, the mean ε₂, smoothed by 0.1 eV, has 5 peaks, of which the lowest in energy and the most prominent are 32 at 1.8 eV, 3.0 at 3.0 eV, 12 at 6.0 eV and 3.9 at 8.2 eV.", "Light of 589 nm lies above the direct gap, so the index there is the real part of a complex one, which we haven't tested and which can change fast with the wavelength. The mean index doesn't rise from 656 nm to 486, where it is 2.19 and 1.60, so it has no Abbe number.", "The mean indices, the absorption, its onsets and the efficiency are from n and k averaged over the three principal polarisations, whose permittivities are the eigenvalues of the complex tensor. The electronic permittivity is the mean of those eigenvalues in the static limit, and so needn't be the mean index squared. At 589 nm the three polarisations have indices of 0.59, 2.09 and 2.09, and coefficients 4πk/λ of 113, 2.2 and 2.2 per μm. Where the polarisations differ much, a real film or powder can be far from their mean, depending on its grains' size and orientation. For the first polarisation, ε₁ is negative, and a flat face would reflect 92% of the light, so the coefficient says how fast light dies away inside the crystal, and not how much of a beam is absorbed. No mean absorption is given at that wavelength, since at least one polarisation both absorbs and has a negative ε₁, with a reflectance of over 90%, so its coefficient is no fair measure of its absorption. Strong transitions at lower photon energies push at least one polarisation's ε₁ near or below zero there. Local fields and those transitions' lifetimes would move and weaken that resonance, so the values at this wavelength are only rough.", "Sunlight (AM1.5G) offers 24.2 mA/cm² above the band gap of 1.65 eV, of which a film 500 nm thick on a mirror, with no reflection at its front, absorbs 23.7. With only the radiative loss of a perfect absorber with that gap, a film's efficiency would be 29.4%. That is as uncertain as the absorption near the edge.", "At photon energies where a polarisation has a negative ε₁ and an ε₂ under 0.05, it reflects light and hardly absorbs it, so its k counts as zero in the absorption, the onsets and the efficiency. Part of the solar current comes from photon energies at which a polarisation has a negative ε₁, and a flat face would reflect over 90% of its light. Leaving those k out would lower the efficiency from 29.4 to 26.0%.", "The shift exceeds the gap that it corrects, so the strength of the absorption near the edge is uncertain. Where that absorption is strong, the index is uncertain too, even at long wavelengths. In a magnet one shift for all transitions is crude, and those within an ion's own shell, which colour many such crystals, are missing. Its magnetic order, with its orbitals, has less symmetry than the given structure, and so adds to any difference between polarisations. Domains, or warmth, would average that part out.", "HSE06 can hold up moments and open a false gap in a compound of a 4d or 5d metal that is really a metal, as many ruthenates and molybdates are.", "The HSE06 gap to which the spectrum is moved is itself unsure. HSE06's band edges weren't sought beyond its k-mesh and the semilocal bands' valleys, so the gap may be narrower.", "The remaining notes are on the crystal's structure and ground state.", "Learned potentials relaxed some other structures of this formula and put them higher, and DFT didn't calculate them, so one may still be lower.", "Without a U, the gap in r²SCAN of a compound with moments on an open d shell can be several times too narrow.", "The ground state leaves out spin–orbit coupling, which is strong on Rh, and can change or remove the moments, and with them the order and any gap."]}, "run_times": {"this_property": ["HSE06 single point with band energies (24 atoms, 32 k-points, bands at 4 k-points, spin-polarised): 4.9 min on 16 vCPUs (Intel Xeon).", "PBEsol+U single point (24 atoms, 18 k-points, spin-polarised): 62 s on 4 vCPUs (Intel Xeon).", "PBEsol+U single point, 5 runs (24 atoms, 18 k-points, spin-polarised): 10 to 24 s each on 16 vCPUs (Intel Xeon), summing to 88 s.", "PBEsol+U search for the lowest filling of the orbitals (24 atoms, 18 k-points, spin-polarised, light settings): 7.9 min on 4 vCPUs (Intel Xeon).", "HSE06 single point with band energies, 2 runs (24 atoms, 32 k-points, bands at 4 k-points, spin-polarised): 14 to 16 min each on 16 vCPUs (Intel Xeon).", "r²SCAN single point with independent-particle optics (24 atoms, 500 k-points, 200 bands, k·p interpolation between the k-points, spin-polarised): 2.7 min on 16 vCPUs (Intel Xeon).", "r²SCAN single point with independent-particle optics (24 atoms, 500 k-points, 1 k-point for the optics, 48 empty bands, spin-polarised): 1.7 min on 16 vCPUs (Intel Xeon).", "Together these used 11 vCPU-hours.", "Of these, the runs added for a hybrid functional (methods run: HSE06, PBEsol+U) used 10 vCPU-hours.", "Of these, the runs added for an absorption spectrum (methods run: r²SCAN) used 70 vCPU-minutes.", "A calculation may also rest on runs that weren't added for it."]}}